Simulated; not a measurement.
{"formula": "ZnInBi", "space_group": "F-43m", "property": "Bader charges", "method": {"name": "r²SCAN+rVV10, with Bader's analysis of the density", "program": "our DFT code", "known_error": "In our tests on over 100 crystals, our DFT code's and VASP's mean charges of an element differed by 0.01 e in the median, and by about 0.3 e at most, in perchlorates, where our DFT code's match a calculation with all the electrons."}, "notes": ["A Bader charge is not an oxidation state: in a salt it's usually smaller, and in an alloy it also counts how the atoms share the space.", "Our own script averages the atoms' charges, and gives any maximum of the density on a bond between two like atoms of a non-metal or metalloid to those atoms.", "Electrons between the atoms, as in an electride, count as an atom's unless the density has a maximum there.", "The values leave out spin–orbit coupling."], "caution": "The crystal's structure or ground state is in some doubt; see the notes after the results.", "values": {"mean_charges_e": {"Zn": 0.02, "In": 0.2, "Bi": -0.23}, "mean_basin_volumes_Å3": {"Zn": 17.8, "In": 26.6, "Bi": 34.0}}, "structure": {"cell": {"a": 6.797}, "sites": [["Zn", "4a", 0, 0, 0], ["In", "4c", 0.25, 0.25, 0.25], ["Bi", "4d", 0.75, 0.75, 0.75]], "relaxed_in": "r²SCAN+rVV10", "starting_structure": "a calculated one from the Alexandria database"}, "ground_state": {"method": "r²SCAN+rVV10", "program": "our DFT code", "energy_above_hull_meV_per_atom": 110, "magnetic_order": "none"}, "notes_on_the_results": {"notes": ["The remaining notes are on the crystal's structure and ground state.", "The ground state's bands, in r²SCAN+rVV10, touch or overlap only slightly, and that functional can close a real gap."]}, "run_times": {"this_property": ["Our DFT code, r²SCAN+rVV10 single point with Bader charges (3 atoms, 14×14×14 k-mesh): 12 s on 4 vCPUs (AMD EPYC)."]}}